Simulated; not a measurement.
{"formula": "CdZnS2", "space_group": "Pmc2_1", "property": "self-trapping of a carrier as a small polaron", "of": {"carrier": "electron"}, "method": {"name": "r²SCAN supercell at one k-point, searched from several distortions in PBEsol, with the carrier's self-interaction avoided by taking its energy from an orbital of the distorted, neutral cell and its forces from a run with a twentieth of it", "program": "VASP 6.6.1, with our DFT code for the permittivities", "known_error": "In 34 cases in oxides and halides, of which only three were free holes, it agreed with measurement on whether a carrier traps itself."}, "notes": ["A starting distortion around a single atom was calculated for Cd and Zn, and for no other element.", "The remaining notes are on the crystal's structure and ground state.", "The gap in r²SCAN is typically 20 to 30% too narrow, by our tests."], "caution": "Some of these results are doubtful; see the notes after them.", "structure": {"cell": {"a": 3.951, "b": 6.937, "c": 6.516}, "sites": [["Cd", "2a", 0, 0.1718, 0], ["Zn", "2b", 0.5, 0.338, 0.4961], ["S", "2a", 0, 0.1803, 0.3903], ["S", "2b", 0.5, 0.3533, 0.8548]], "relaxed_in": "r²SCAN", "starting_structure": "a calculated one from the Alexandria database"}, "values": {"trapping_energy_eV": 0.0}, "ground_state": {"method": "r²SCAN", "program": "our DFT code", "energy_above_hull_meV_per_atom": 13, "magnetic_order": "none"}, "notes_on_the_results": {"notes": ["The supercell has 48 atoms, and its images lie 9.5 Å apart. In that cell, at one mean-value k-point, away from Γ, VASP relaxed three starting distortions with PBEsol, in which none bound the electron, and then the likeliest of them with r²SCAN. In r²SCAN, at that k-point, the undistorted cell's lowest empty orbital is 57% on S, 24% on Cd and 19% on Zn, counting only what lies within spheres about the atoms, which would miss much of it if it is s-like.", "No self-trapped electron was found. From the likeliest starting structure it spread too far to count as localised in both functionals, even when the forces that it exerts on the atoms were artificially increased. So the trapping energy is given as 0. A large polaron, wider than the cell, isn't ruled out.", "Another form of this crystal is 5 meV per atom lower, so this one may be unstable to a distortion that this supercell can't hold."]}, "run_times": {"this_property": ["Our DFT code, r²SCAN single point (8 atoms, 54 k-points): 10 s on 4 vCPUs (AMD EPYC).", "Our DFT code, r²SCAN DFPT Γ-point phonons, permittivity and Born charges with their ground state (8 atoms, 90 k-points, further k-points of its own for the field's response): 36 s on 16 vCPUs (AMD EPYC).", "pydefect, finite-size charge corrections: 2 s on 4 vCPUs (Intel Xeon)."]}}